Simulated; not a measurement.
{"formula": "VNi4P16", "space_group": "C2/c", "property": "surface energy and work function", "of": {"face": "(1 0 0)", "terminations": ["2 P, with P at 0.42 Å beneath it as cut", "P, with P at 0.16 Å and 2 Ni at 0.72 Å beneath it as cut"]}, "method": {"name": "r²SCAN on a slab", "program": "dft", "known_error": "In our r²SCAN tests, work functions were 0.2 eV too low on average and up to 0.7 (37 faces of 16 crystals), and five elements' mean surface energies within 21% of measurement; compounds' are untested."}, "notes": ["The slab has no spin, so any moment that Ni would take up at the face is left out.", "The surface stress is rough: in our test on one face of a metal, it went from 0.8 to 1.9 N/m with the mesh and the thickness.", "The cut breaks 9.6 Ni–P (2.21 to 2.31 Å) and 3.2 P–P (2.26 Å) bonds per nm², for the two new faces together.", "The slab's two sides differ, so its energy and stress are their means, and any pair of numbers is in the order of the terminations.", "The slab is bare and stoichiometric. A learned potential (PET-OMat) chose its cut and starting positions, from which r²SCAN relaxed it, with its middle held. A reconstruction may have been missed, and no other thickness was tried."], "values": {"mean_surface_energy_J_per_m2": 0.91, "work_function_eV": [5.29, 5.3], "mean_tensile_surface_stress_averaged_over_directions_N_per_m": 2.2, "outer_atoms_move_out_from_slab_middle_A": [{"P": 0.05}, {"P": -0.09}]}, "structure": {"cell": {"a": 19.513, "b": 5.65, "c": 11.069, "beta": 100.97}, "sites": [["V", "4e", 0, 0.1068, 0.25], ["Ni", "8f", 0.1063, 0.4051, 0.5744], ["Ni", "8f", 0.2496, 0.0566, 0.1289], ["P", "8f", 0.0038, 0.2337, 0.6078], ["P", "8f", 0.0603, 0.4458, 0.3668], ["P", "8f", 0.061, 0.2179, 0.0824], ["P", "8f", 0.1189, 0, 0.8373], ["P", "8f", 0.1405, 0.3705, 0.7812], ["P", "8f", 0.1412, 0.0371, 0.542], ["P", "8f", 0.2126, 0.4361, 0.0538], ["P", "8f", 0.2208, 0.1642, 0.3123]], "relaxed_in": "r²SCAN", "starting_structure": "a calculated one from the Materials Project", "slab": {"atoms": 84, "thickness_A": 19.2, "surface_cell": {"a": 5.65, "b": 11.07, "gamma": 90.0}}}, "ground_state": {"method": "r²SCAN", "program": "dft", "energy_above_hull_meV_per_atom": 12, "magnetic_order": "none"}, "run_times": {"this_property": ["The learned potential PET-OMat, first guess at the structure, which DFT may not use (42 atoms): 12 s on 4 vCPUs (AMD EPYC).", "The learned potential PET-OMat, screening and relaxations of candidate slabs, 4 runs: from 75 s (at most 112 atoms, 1 face) to 6.7 min (at most 200 atoms, 6 faces) on 16 vCPUs (AMD EPYC), summing to 12 min.", "r²SCAN relaxation in a fixed cell, 4 runs (cell with vacuum): from 79 s (84 atoms, 14 k-points, 5 steps) to 4.2 min (84 atoms, 28 k-points, 6 steps) on 16 vCPUs, summing to 9.8 min.", "r²SCAN single point, 8 runs: from 53 s (42 atoms, 350 k-points) to 3.6 min (84 atoms, 30 k-points, cell with vacuum) on 16 vCPUs, summing to 17 min.", "Together these used 10 vCPU-hours.", "These runs were for 4 cuts of its faces together."]}}